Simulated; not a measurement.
{"step": "CuCl* + BH2* → Cu* + BH2Cl*", "face": "Cu(111)", "about": "Part of a network of reactions for the thermal atomic layer deposition of Cu on itself. The slab was cut from the crystal at rev-vdW-DF2's lattice (a = 3.608 Å), and is 6.2 Å thick, with its lowest 50% of atoms held. In rev-vdW-DF2's tests of this slab with Cl, CO and an adatom, a finer k-mesh than the energies' moved an energy of adsorption by up to 0.02 eV (1.4%), a wider cell (where the site was the same) by 0.03 eV (2.2%), and more held layers by 0.04 eV (3.0%), where the percentages are of those energies' mean size.", "method": "Plane-wave PAW DFT in our DFT code. rev-vdW-DF2 made the structures and vibrations, from starts that learned potentials proposed, and r²SCAN+rVV10, optB88-vdW and RPBE are single points on those structures. optB88-vdW is close kin to rev-vdW-DF2, so their agreement shows little, and RPBE has no dispersion, so it binds large fragments too weakly. A star marks what is adsorbed. Each fragment is alone in its cell on a clean face, where a film that grows is crowded and rough. Energies are electronic, with no zero-point energy unless they say so. The slab is Cu64, with its lowest 32 atoms held, in a cell of 0.90 nm² by 22.5 Å, with a dipole correction. Its k-mesh is 2×2 shifted for structures and 4×4 shifted for energies, which are extrapolated from a Gaussian smearing of 0.2 eV. Each energy had a search for lower electronic states. rev-vdW-DF2's also tested for a magnet, and the other methods have spin only where it found one. Wavenumbers are with the slab held still, so by the reduced mass the stretch of a bond to one of its atoms is too low, by up to about half where that atom is much the lighter. Reactants and products are each at their lowest found, and apart, from runs that aren't among those timed here. For a metal complex that any cycle doses, a whole silane, H2, O2, O3 and N2O, that is only among the forms in which it lands from the gas. Atoms count as bonded within 1.22 times the sum of their covalent radii plus 0.1 Å, and hollows of different stacking aren't told apart.", "search": "The learned potential PET-MAD began 18 scans and 40 guesses with the bonds half made, and refined the lowest, which it also tried at 24 other places. Another learned potential climbed from 32 copies of the lowest tops. DFT tried 1 of the lowest paths, and a lower one may exist. Moves between sites and conformers are taken to be faster than the step. One calculator jumped between all these structures, which is the likely cause of any warning on its trajectory's energy.", "known_errors": ["Against 15 barriers of small molecules on Ru, Rh, Ir and NiAl, derived from measurements (three are those of functionals that match molecular beams, one of them RPBE), the mean absolute error was 0.41 eV (46% of the mean size) in rev-vdW-DF2, 0.50 (55%) in r²SCAN+rVV10, 0.35 (39%) in optB88-vdW and 0.16 (18%) in RPBE. On average rev-vdW-DF2 put the 7 from the gas 0.56 eV (77%) too low, the 5 splittings on the surface 0.29 eV (31%) too low and the 3 recombinations 0.28 eV (22%) too high. In rev-vdW-DF2, 29 differences between them of over 0.2 eV (0.87 on average) were 58% off, and 86% had the right sign. So rev-vdW-DF2 missed our pass mark (0.2 eV and 25%, with differences under 50% off and 85% right in sign). RPBE met it. Trends between faces are barely tested. No measured case had a halogen, a precursor or a large ligand, or was on Mo or a silicide.", "In all 26 whole reactions that were checked against tabulated enthalpies (of metal halides, carbonyls and RuO₄), all four methods put the way from the gaseous precursor to the film too far uphill, by a mean 1.6 to 1.9 eV a molecule (47% to 57% of the mean size). Their spread doesn't show this error, and how it's shared among the steps is unknown.", "A random 162 steps were searched again on PET-MAD alone, about three times as hard and from another seed. In rev-vdW-DF2 its top was over 0.1 eV lower (about 14% of a typical barrier) in 24, and that much higher in 11. Only 10 of the lower ones were converged saddles that lead to the products, and those were at most 0.5 eV lower.", "As a test of the program alone, VASP made r²SCAN+rVV10 single points on the same structures for 1099 steps of smaller fragments without spin. Its barriers differed from our DFT code's by a mean 0.004 eV (0.6% of their mean size), and by at most 0.03."], "outcome": "The top is a saddle that was converged on DFT's forces, with a negative curvature along its mode. DFT relaxations from its two sides gave the structures before and after it. Those could stop at 0.05 eV/Å, so either may be a shelf and no true minimum. It's the highest point of a path of several stages, not all of which DFT followed.", "top_above_the_reactants_eV": {"rev-vdW-DF2": 0.12, "r²SCAN+rVV10": 0.18, "optB88-vdW": 0.11, "RPBE": 0.15, "range": "0.07 eV, 50% of their mean size (0.07 eV without RPBE)"}, "reaction_energy_eV": {"rev-vdW-DF2": -0.04, "r²SCAN+rVV10": 0.08, "optB88-vdW": -0.01, "RPBE": -0.02, "range": "0.12 eV, of values near zero (0.12 eV without RPBE)", "signs": "differ"}, "rates": {"about": "By transition-state theory, at kT/h over the highest in free energy of the top and the two sides, with no tunnelling, diffusion or count of equivalent paths. Where two fragments meet, a constant is per site, and is to be multiplied by both coverages. The adsorbate's atoms vibrate harmonically on a rigid slab, with imaginary modes and those under 50 cm⁻¹ raised to that, which understates the entropy of what is loosely bound.", "°C": [200, 300, 400], "forward": {"rev-vdW-DF2_zero_point_change_to_the_top_eV": 0.01, "rev-vdW-DF2_prefactor_over_the_top_at_300_°C_per_s": "2.2e+12", "log10_rate_constant_per_s": {"rev-vdW-DF2": [11.0, 11.3, 11.4], "r²SCAN+rVV10": [10.4, 10.7, 11.0], "optB88-vdW": [11.1, 11.3, 11.5], "RPBE": [10.7, 11.0, 11.2], "range": [0.7, 0.6, 0.5], "range_without_RPBE": [0.7, 0.6, 0.5]}}, "backward": {"rev-vdW-DF2_zero_point_change_to_the_top_eV": -0.04, "rev-vdW-DF2_prefactor_over_the_top_at_300_°C_per_s": "4.4e+12", "log10_rate_constant_per_s": {"rev-vdW-DF2": [11.4, 11.7, 11.8], "r²SCAN+rVV10": [12.0, 12.2, 12.3], "optB88-vdW": [11.7, 11.9, 12.1], "RPBE": [11.3, 11.6, 11.8], "range": [0.7, 0.6, 0.5], "range_without_RPBE": [0.6, 0.5, 0.5]}}}, "in_rev-vdW-DF2": {"apart": {"CuCl*": "Cu to 3 Cu; Cl to 1 Cu", "BH2*": "B to 3 Cu; H to 1 Cu", "Cu*": "Cu to 3 Cu", "BH2Cl*": "B to 3 Cu; Cl to 1 Cu"}, "along_the_path": {"before": {"eV_against_the_top_on_the_structures_mesh": -0.09, "parting_Cu1–Cl2_Å": 2.21, "forming_Cl2–B3_Å": 3.68, "bonded": "Cu to 3 Cu; Cl to 1 Cu; B to 3 Cu; H to 1 Cu"}, "top": {"eV_against_the_top_on_the_structures_mesh": 0.0, "parting_Cu1–Cl2_Å": 2.22, "forming_Cl2–B3_Å": 2.64, "bonded": "Cu to 3 Cu; Cl to 1 Cu; B to 3 Cu; H to 1 Cu"}, "after": {"eV_against_the_top_on_the_structures_mesh": -0.26, "parting_Cu1–Cl2_Å": 2.35, "forming_Cl2–B3_Å": 1.92, "bonded": "Cu to 3 Cu; B to 3 Cu; H to 1 Cu"}}, "at_the_top": {"bonds_to_the_slab_Å": {"Cu1–Cu(s)": [2.37, 2.4, 2.44], "Cl2–Cu(s)": [2.51], "B3–Cu(s)": [2.05, 2.07, 2.29], "H5–Cu(s)": [1.83]}, "own_bonds_Å": {"Cu1–Cl2": 2.22, "B3–H4": 1.2, "B3–H5": 1.25}, "bader_charge_e": -0.36, "bader_charges_e": {"Cu1": 0.24, "Cl2": -0.49, "B3": 0.93, "H4": -0.53, "H5": -0.51}, "work_function_eV": {"clean": 5.02, "with_it": 5.1}, "d_band_centre_of_the_bonded_atoms_when_clean_eV": -2.44, "largest_move_of_a_slab_atom_Å": 0.24, "wavenumbers_cm-1": "66i 70 93 100 111 172 263 302 389 407 565 707 1068 2183 2552", "structure_Å": "Cu1 0.00 0.00 1.83; Cl2 0.16 2.06 2.64; B3 -1.66 3.66 1.60; H4 -1.41 4.43 2.49; H5 -2.53 2.81 1.89; Cu(s) -0.05 -1.67 0.06; Cu(s) -1.37 0.50 -0.08; Cu(s) 1.28 0.55 -0.09; Cu(s) -0.06 2.77 0.24; Cu(s) -2.65 2.74 0.06; Cu(s) -1.31 4.98 0.04"}}, "run_times": ["a search for a fragment's poses with the learned potential PET-MAD (66 atoms): 199 s on 16 vCPUs (AMD EPYC).", "a search for a step's saddles with the learned potential PET-MAD (69 atoms): 852 s on 16 vCPUs (AMD EPYC).", "rev-vdW-DF2 search for a saddle and its ends in our DFT code, with the learned potential PET-MAD choosing the steps (69 atoms): 274 s on 16 vCPUs (AMD EPYC).", "rev-vdW-DF2 relaxation of a slab in our DFT code (64 atoms): 33 s on 16 vCPUs (AMD EPYC).", "rev-vdW-DF2 single point on a slab in our DFT code, with a search for lower electronic states, 3 runs (64 to 69 atoms): 61 to 531 s each on 16 vCPUs (AMD EPYC, Intel Xeon).", "r²SCAN+rVV10 single point on a slab in our DFT code, with a search for lower electronic states, 2 runs (64 to 69 atoms): 156 to 157 s each on 16 vCPUs (AMD EPYC, Intel Xeon).", "optB88-vdW single point on a slab in our DFT code, with a search for lower electronic states, 2 runs (64 to 69 atoms): 51 to 88 s each on 16 vCPUs (AMD EPYC, Intel Xeon).", "RPBE single point on a slab in our DFT code, with a search for lower electronic states, 2 runs (64 to 69 atoms): 42 to 371 s each on 16 vCPUs (AMD EPYC, Intel Xeon).", "searches for saddles and their ends with a learned potential, and not DFT (69 atoms): 16 s on one shared H100.", "rev-vdW-DF2 force constants of an adsorbate by finite differences in our DFT code (69 atoms): 1,142 s on 16 vCPUs (Intel Xeon)."]}